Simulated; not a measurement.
{"formula": "Sn(SeO3)2", "space_group": "P2_1/c", "property": "Bader charges", "method": {"name": "r²SCAN, with Bader's analysis of the density", "program": "our DFT code", "known_error": "In our tests on over 100 crystals, our DFT code's and VASP's mean charges of an element differed by 0.01 e in the median, and by about 0.3 e at most, in perchlorates, where our DFT code's match a calculation with all the electrons."}, "notes": ["A Bader charge is not an oxidation state: in a salt it's usually smaller, and in an alloy it also counts how the atoms share the space.", "Our own script averages the atoms' charges, and gives any maximum of the density on a bond between two like atoms of a non-metal or metalloid to those atoms.", "The values leave out spin–orbit coupling.", "The remaining notes are on the crystal's structure and ground state.", "The gap in r²SCAN is typically 20 to 30% too narrow, by our tests."], "values": {"mean_charges_e": {"Sn": 2.67, "Se": 2.16, "O": -1.17}, "mean_basin_volumes_Å3": {"Sn": 9.9, "Se": 15.9, "O": 15.6}}, "structure": {"cell": {"a": 4.809, "b": 8.595, "c": 7.032, "beta": 111.4}, "sites": [["Sn", "2a", 0, 0, 0], ["Se", "4e", 0.3615, 0.1506, 0.6878], ["O", "4e", 0.0825, 0.0642, 0.7429], ["O", "4e", 0.2779, 0.1571, 0.198], ["O", "4e", 0.3496, 0.6536, 0.5798]], "relaxed_in": "r²SCAN", "starting_structure": "a calculated one from the Materials Project"}, "ground_state": {"method": "r²SCAN", "program": "our DFT code", "energy_above_hull_meV_per_atom": 0, "magnetic_order": "none"}, "run_times": {"this_property": ["Our DFT code, r²SCAN single point with Bader charges (18 atoms, 144 k-points): 21 s on 16 vCPUs (AMD EPYC)."]}}